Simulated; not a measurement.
{"formula": "Ca3Ru2O7", "space_group": "P2/c", "property": "Bader charges", "method": {"name": "r²SCAN, with Bader's analysis of the density", "program": "our DFT code", "known_error": "In our tests on over 100 crystals, our DFT code's and VASP's mean charges of an element differed by 0.01 e in the median, and by about 0.3 e at most, in perchlorates, where our DFT code's match a calculation with all the electrons."}, "notes": ["Sites are numbered by element in the order of the structure's list, and are given only where an element's atoms differ by 0.05 e or more.", "A Bader charge is not an oxidation state: in a salt it's usually smaller, and in an alloy it also counts how the atoms share the space.", "Our own script averages the atoms' charges, and gives any maximum of the density on a bond between two like atoms of a non-metal or metalloid to those atoms.", "Electrons between the atoms, as in an electride, count as an atom's unless the density has a maximum there.", "The remaining notes are on the crystal's structure and ground state.", "Without a U, r²SCAN can turn an insulating oxide or halide with moments into a metal.", "r²SCAN can give a metal moments that are too large, or that the real one lacks, and can choose the wrong order."], "caution": "The crystal's structure or ground state is in some doubt; see the notes after the results.", "values": {"mean_charges_e": {"Ca": 1.6, "Ru": 1.83, "O": -1.21}, "charges_of_unlike_sites_e": {"O1": -1.17, "O2": -1.17, "O3": -1.15, "O4": -1.32}, "mean_basin_volumes_Å3": {"Ca": 11.9, "Ru": 10.4, "O": 12.7}}, "structure": {"cell": {"a": 10.275, "b": 5.452, "c": 5.358, "beta": 103.96}, "sites": [["Ca", "2e", 0, 0.2413, 0.25], ["Ca", "4g", 0.3766, 0.2716, 0.4616], ["Ru", "4g", 0.1964, 0.2477, 0.848], ["O", "2e", 0, 0.8137, 0.25], ["O", "4g", 0.1734, 0.446, 0.5294], ["O", "4g", 0.2172, 0.0574, 0.1667], ["O", "4g", 0.3957, 0.2914, 0.9315]], "relaxed_in": "r²SCAN", "starting_structure": "a guess, made by putting other elements into another crystal's structure, and relaxing or resizing it with learned potentials"}, "ground_state": {"method": "r²SCAN", "program": "our DFT code", "energy_above_hull_meV_per_atom": 30, "magnetic_order": "ferromagnetic", "kind_of_order_is_decided_in_this_method": false}, "notes_on_the_results": {"notes": ["The remaining notes are on the crystal's structure and ground state.", "The crystal's relaxation began in space group Ccce with 24 atoms in the primitive cell, and didn't keep that symmetry.", "Another structure of this formula, one from the Materials Project in space group Cmc2_1, lies 23 meV per atom below the crystal.", "The magnetic order is undecided, since an order that lay near or below parallel spins in rougher runs has no final run on this structure.", "The ground state leaves out spin–orbit coupling, which is strong on Ru, and can change or remove the moments, and with them the order and any gap."]}, "run_times": {"this_property": ["Our DFT code, r²SCAN single point with Bader charges (48 atoms, 160 k-points, spin-polarised): 6.5 min on 16 vCPUs (Intel Xeon)."]}}